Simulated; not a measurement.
{"formula": "BaCuSi2O6", "space_group": "I4/mmm", "property": "effective masses", "method": {"name": "r²SCAN without spin–orbit coupling or phonons, as the bare bands' conductivity masses, averaged over each edge's carriers at 300 K", "program": "The DFT code and BoltzTraP2 26.3.1"}, "notes": ["A carrier's mass is the harmonic mean over directions.", "The distance to the next band is the least at one k-point, among the states within 0.1 eV of the edge.", "The moments are held in their order, which a real crystal may have lost at 300 K. Another order, even of nearly the same energy, can halve or double a heavy mass.", "Values are capped at 50 mₑ. A heavier mass is only rough, and the interpolation's noise can make it far too light.", "Coordinates of k are in the reciprocal axes of the conventional cell.", "The remaining notes are on the crystal's structure and ground state.", "r²SCAN can choose the wrong magnetic order, or give one to a crystal that really has none."], "caution": "Some of these results are doubtful; see the notes after them.", "structure": {"cell": {"a": 7.117, "c": 10.969}, "sites": [["Ba", "4d", 0, 0.5, 0.25], ["Cu", "4e", 0, 0, 0.3762], ["Si", "8h", 0.2264, 0.2264, 0], ["O", "8i", 0.265, 0, 0], ["O", "16m", 0.1915, 0.1915, 0.3743]], "relaxed_in": "r²SCAN", "starting_structure": "a calculated one from the Materials Project"}, "values": {"electron_mass_mₑ": "over 50", "electron_masses_by_direction_mₑ": {"in the ab plane": 44, "along c": "over 50"}, "electron_density_of_states_mass_mₑ": 17, "effective_density_of_conduction_states_at_300_K_per_cm3": 1.8e+21, "conduction_bottom_at": "zone-boundary point k = (0, 0, 1)", "distance_to_the_next_conduction_band_of_its_spin_eV": 1.94, "hole_mass_mₑ": 19, "hole_masses_by_direction_mₑ": {"in the ab plane": 14, "along c": "over 50"}, "hole_density_of_states_mass_mₑ": 21, "effective_density_of_valence_states_at_300_K_per_cm3": 2.4e+21, "valence_top_at": "near k = (0.47, 0, 0)", "distance_to_the_next_valence_band_of_its_spin_eV": 0.79}, "ground_state": {"method": "r²SCAN", "program": "dft", "energy_above_hull_meV_per_atom": 7, "magnetic_order": "antiferromagnetic"}, "notes_on_the_results": {"notes": ["Electrons, whose edge lies at the zone-boundary point k = (0, 0, 1): 43.8 mₑ in the ab plane and 140 along c, with a harmonic mean of 57. Their density-of-states mass, with all bands and valleys, is 17.5 mₑ. At the edge's own wavevector, the next band of its spin lies 2.38 eV higher. Among the states within 0.1 eV of the edge, that vertical distance falls to about 1.94 eV.", "Holes, whose edge lies at a point near k = (0.47, 0, 0): 13.8 mₑ in the ab plane and 91 along c, with a harmonic mean of 19.3. Their density-of-states mass, with all bands and valleys, is 21.0 mₑ. At the edge's own wavevector, the next band of its spin lies 0.90 eV lower. Among the states within 0.1 eV of the edge, that vertical distance falls to about 0.79 eV.", "The gap of these bands, 1.95 eV, is well under HSE06's, 4.30, but HSE06 can overstate the gaps of such compounds, so either may be the nearer.", "The remaining notes are on the crystal's structure and ground state.", "The crystal lies 7 meV per atom above another structure of this formula, a measured one (COD 2102629) in space group I4_1/acd.", "Without a U, the gap in r²SCAN of a compound with moments on an open d shell can be several times too narrow."], "on_the_method": {"known_error": "We have no test on magnets or on bands as narrow as its electrons' and holes', whose masses depend strongly on the functional, and whose real carriers often hop as small polarons."}}, "run_times": {"this_property": ["r²SCAN single point with band energies, 5 runs (20 atoms, 144 k-points, spin-polarised): from 18 s (bands at 1 k-point) to 1.7 min (bands at 320 k-points) on 16 vCPUs (AMD EPYC), summing to 5.1 min.", "BoltzTraP2, band interpolation and Boltzmann transport (20 atoms, 4 bands, 98 irreducible k-points): 4 s on 4 vCPUs (AMD EPYC).", "Together these used 81 vCPU-minutes."]}}